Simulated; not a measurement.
{"formula": "SrO", "space_group": "Fm-3m", "property": "the gap in a hybrid whose exact exchange follows the crystal's screening at every distance", "method": {"name": "a range-separated dielectric-dependent hybrid, starting from the crystal as relaxed in r²SCAN", "program": "dft", "run_in": "DD-RSH-CAM with spin–orbit coupling", "in_general": "DD-RSH-CAM (Chen et al., 2018, Phys. Rev. Materials 2, 073803) has full exact exchange at short range, and at long range a share 1/ε∞, by r²SCAN. Elements beyond Ni bring spin–orbit coupling, except beside some lanthanides. Zero-point motion is omitted. On 37 semiconductors without O or Cu, at measured cells, its mean error was 0.16 eV, and plain HSE06's 0.22. Many oxides' gaps are 0.5 to 1 eV too wide. The DFT code gives the permittivity, the screening and the levels. Our own scripts fit the range, and find the band edges, taking levels between the k-mesh's points from a like hybrid of shorter range."}, "notes": ["The DFT code calculated the crystal as relaxed in r²SCAN, with no atom moved, and made its orbitals self-consistent in the dielectric-dependent hybrid DD-RSH-CAM. Here its share of exact exchange falls from 100% at short range to 28.4% at long range, and the rest is PBE's. The share is half way down when two electrons are 0.34 Å apart.", "The share at long range is the inverse of the electronic permittivity, which by perturbation theory in r²SCAN is 3.52."], "structure": {"cell": {"a": 5.16}, "sites": [["Sr", "4a", 0, 0, 0], ["O", "4b", 0.5, 0.5, 0.5]], "relaxed_in": "r²SCAN", "starting_structure": "a measured one from the Crystallography Open Database"}, "values": {"band_gap_by_DD-RSH-CAM_in_eV": 6.36, "excess_of_the_least_direct_gap_over_the_band_gap_by_DD-RSH-CAM_in_eV": 0.07, "electronic_permittivity_by_r²SCAN": 3.52, "inverse_range_of_the_screening_in_Å⁻¹": 1.39}, "notes_on_the_results": {"notes": ["The inverse range, μ = 1.39 Å⁻¹, is fitted to the screening, as calculated at 136 wavevectors in the random-phase approximation on r²SCAN's bands.", "Band gap in DD-RSH-CAM, with spin–orbit coupling: 6.36 eV, indirect, from Γ to X. The least direct gap is 6.43 eV, at X. Without the coupling the band gap is 6.39 eV."]}, "run_times": {"this_calculation": ["r²SCAN DFPT permittivity and Born charges with their ground state (2 atoms, 7×7×7 k-mesh, 8×8×8 k-mesh for the field's response in a reduced basis): 13 s on 4 vCPUs (Intel Xeon).", "RPA@r²SCAN dielectric matrix at one q-point with its ground state (2 atoms, 16 k-points, 308 empty bands, 150 eV screening cutoff): 2 s on 4 vCPUs (Intel Xeon).", "DD-RSH-CAM single point (2 atoms, 5×5×5 k-mesh): 2 s on 16 vCPUs (Intel Xeon).", "DD-RSH-CAM's screened stand-in single point with band energies (2 atoms, 5×5×5 k-mesh, bands at 3 k-points): 3 s on 16 vCPUs (AMD EPYC).", "r²SCAN+SOC single point with band energies (2 atoms, 6×6×6 k-mesh, with a search for the band edges over many further k-points): 4 s on 4 vCPUs (Intel Xeon).", "DD-RSH-CAM+SOC single point (2 atoms, 5×5×5 k-mesh): 13 s on 16 vCPUs (Intel Xeon).", "DD-RSH-CAM's screened stand-in+SOC single point with band energies (2 atoms, 5×5×5 k-mesh, bands at 1 k-point): 17 s on 16 vCPUs (Intel Xeon).", "Together these used 11 vCPU-minutes."]}}